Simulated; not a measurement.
{"kind": "a ferroelectric domain wall in a random alloy", "material": "Al₀.₉₁₇La₀.₀₈₃N", "phase": "wurtzite (P6₃mc), whose non-polar parent has flat hexagonal layers. That phase is assumed, and needn't be the stable one, nor switch in practice", "condition": "on its own relaxed lattice", "wall": "180° wall on (10-10), the zigzag inversion boundary IDB*", "method": "Plane-wave PAW DFT at 0 K, with no applied field and no zero-point energy, in the DFT code, whose builds are named with the runs below. The main method is r²SCAN+rVV10, on whose forces the structures were relaxed. The periodic cell has 216 sites and two walls, and is 25 Å long. It holds one random arrangement (number 1), with the guests spread evenly over the planes, and its lattice is the single domain's, relaxed in the host's shape. The wall's energy is the mean of four walls, from two cells in which the domains have changed places, so that the alloy's local preference for either domain cancels. One wall was then put at four places, 2.7 Å apart, which climbing elastic bands join, with the wall held flat, so that all the rows of atoms in one plane reverse together. A wall that moves row by row meets lower barriers. The learned potential PET-MAD proposed starts and steps. It relaxed 6 shaken copies of each single domain, 11 of each place of the wall and several starting paths for each band, and DFT tried the lowest. A copy of a single domain in which a row had reversed wasn't counted, though in a rich alloy one can be lower. The values in r²SCAN, PBEsol, LDA and HSE06 are single points on the main method's structures, stretched as each one's lattice of the pure host is, which tend to agree better than separate relaxations would. In a rich alloy the pure host's stretch leaves the other methods under stress. The DFT code's energies are on a shifted 2×2×1 k-mesh, at a cutoff of 540 eV (510 in HSE06). Its search for lower electronic states was on for each of those points, which were closed shells, without spin.", "numerical_checks": "One arrangement in a small cell is only a sample. Along one series of AlScN the wall's energy strayed from a smooth trend by up to about 20%. Barriers hold only for the cell that is named, since in AlN eight lone defects' effects on one changed by 100% of their mean size, on average, in a cell of twice the area.", "series": ["The 180° wall on (10-10), the zigzag inversion boundary IDB*, in AlN alloyed with La, in arrangement 1, changing the share of its Al that is replaced", "The 180° wall on (10-10), the zigzag inversion boundary IDB*, in AlN with about 8% of its Al replaced, in arrangement 1, changing the guests"], "lab_check": "No measured barrier or binding energy was found, nor any directly measured wall energy, so those are unchecked. The main method met five of six marks on walls' structure and gap, which were set beforehand. At GaN's (10-10) wall one domain's Ga layers lie 7.5 pm along c from the other's N layers, against a measured 8 ± 1 (7% less), and the wall expands by 4.7 pm, against 0 ± 4, which is the miss (1.7% of the planes' spacing; Labat et al., doi:10.1021/acsnano.5b03857). That plane is lower than (11-20), as is seen. The gap there is unchanged within 0.4%, where luminescence suggests a fall of 0.55% (arXiv:1607.04036). That met its mark only barely, so small changes of a gap shouldn't be trusted. In GaN with 31% Sc, the steps between facing columns are 2% larger for the metals, and 15% smaller for N, than those imaged in a film that its authors modelled at that share (arXiv:2312.08645).", "wall_energy_mJ_per_m2": {"r²SCAN+rVV10": 167, "r²SCAN": 157, "PBEsol": 160, "LDA": 170, "HSE06": 156}, "mean_barrier_of_the_three_steps_in_both_directions_mJ_per_m2": {"r²SCAN+rVV10": 562, "r²SCAN": 561, "PBEsol": 510, "LDA": 537, "HSE06": 558}, "agreement": "The methods agree on the sign of the wall's energy, and span 8% of the largest value. The methods agree on the sign of the mean barrier to one step of the wall, and span 9% of the largest value.", "frame": "The wall lies in the xy plane, with the domain A above it and B below, and a step moves it upwards, so that B grows. From the non-polar parent, A's cations are shifted against its anions towards +x, and B's towards −x, and at a 90° wall both towards +z as well. A row is a line of atoms along x.", "steps": [{"band": 1, "cations_in_the_rows_that_reverse": {"Al": 11, "La": 1}, "barrier_upwards_and_downwards_eV": {"r²SCAN+rVV10": [2.959, 4.048], "r²SCAN": [2.979, 4.048], "PBEsol": [2.683, 3.677], "LDA": [2.778, 3.817], "HSE06": [2.95, 4.01]}}, {"band": 2, "cations_in_the_rows_that_reverse": {"Al": 11, "La": 1}, "barrier_upwards_and_downwards_eV": {"r²SCAN+rVV10": [3.334, 3.441], "r²SCAN": [3.321, 3.434], "PBEsol": [3.036, 3.138], "LDA": [3.145, 3.246], "HSE06": [3.286, 3.4]}}, {"band": 3, "cations_in_the_rows_that_reverse": {"Al": 11, "La": 1}, "barrier_upwards_and_downwards_eV": {"r²SCAN+rVV10": [3.562, 3.076], "r²SCAN": [3.559, 3.07], "PBEsol": [3.262, 2.818], "LDA": [3.369, 2.919], "HSE06": [3.543, 3.044]}}], "in_r²SCAN+rVV10": {"lattice_Å": {"a": 3.174, "c": 5.091}, "shift_between_the_domains_as_a_share_of_the_pure_host's": 1.025, "wall's_area_in_the_cell_Å2": 97.0, "pure_host's_wall_energy_mJ_per_m2": 257, "bonds_and_charges": {"about": "An ion's neighbours are the counter-ions within 1.27 times the mean of its three shortest bonds.", "in_a_single_domain": {"Al": {"ions_by_number_of_neighbours": {"4": 99}, "shortest_mean_longest_bond_Å": [1.822, 1.907, 2.038], "least_and_most_Bader_charge": [2.48, 2.5]}, "N": {"least_and_most_Bader_charge": [-2.51, -2.12]}, "La": {"ions_by_number_of_neighbours": {"4": 9}, "shortest_mean_longest_bond_Å": [2.247, 2.305, 2.365], "least_and_most_Bader_charge": [1.79, 1.83]}}, "within_2.9_Å_of_the_walls": {"Al": {"ions_by_number_of_neighbours": {"4": 44}, "shortest_mean_longest_bond_Å": [1.829, 1.901, 2.065], "least_and_most_Bader_charge": [2.48, 2.5]}, "N": {"least_and_most_Bader_charge": [-2.51, -2.31]}, "La": {"ions_by_number_of_neighbours": {"4": 2, "5": 2}, "shortest_mean_longest_bond_Å": [2.243, 2.364, 2.797], "least_and_most_Bader_charge": [1.81, 1.83]}}}}, "gap_on_the_k-mesh,_which_misses_Γ,_in_a_single_domain_and_with_the_walls_eV": {"r²SCAN+rVV10": [3.82, 3.76], "HSE06": [4.72, 4.63]}, "structure_in_r²SCAN+rVV10": {"about": "The atoms within 2.9 Å of the plane where the domains were joined, in Å.", "cell": [[10.182, 0.0, 0.0], [0.0, 9.522, 0.0], [0.155, 1.601, 24.759]], "atoms": ["Al -0.324 6.226 -1.909", "N 2.727 6.315 -1.914", "Al -0.329 0.112 -1.902", "N 2.687 -0.013 -1.706", "Al -0.400 3.203 -1.839", "N 2.814 3.239 -1.802", "Al 4.645 6.307 -1.732", "N 8.032 6.007 -2.031", "Al 4.640 0.053 -1.671", "N 8.035 0.329 -2.018", "Al 4.713 3.189 -1.790", "N 7.875 3.193 -1.895", "Al 2.065 7.833 -1.011", "N 0.052 7.930 -1.043", "Al 2.112 1.701 -0.993", "N 0.213 1.640 -0.994", "Al 2.187 4.764 -0.919", "N 0.277 4.737 -0.935", "La 7.456 7.930 -1.007", "N 5.040 7.934 -0.768", "Al 7.288 1.675 -1.026", "N 5.329 1.632 -0.876", "Al 7.235 4.689 -1.021", "N 5.291 4.752 -0.895", "Al 0.193 7.844 0.938", "N 2.024 7.553 0.796", "Al 0.261 1.671 0.917", "N 2.140 1.891 0.837", "Al 0.355 4.754 0.975", "N 2.285 4.739 0.974", "Al 5.506 7.912 1.106", "N 7.419 7.901 1.347", "Al 5.581 1.645 0.986", "N 7.504 1.626 0.871", "Al 5.434 4.758 0.979", "N 7.370 4.739 0.867", "La 2.870 9.470 1.685", "N -0.198 9.533 1.851", "Al 2.905 3.229 1.834", "N -0.295 3.211 1.855", "Al 2.871 6.259 1.804", "N -0.322 6.286 1.902", "Al 7.991 9.618 1.900", "N 5.168 9.585 1.854", "Al 8.003 3.208 1.796", "N 4.841 3.171 1.851", "Al 7.961 6.198 1.877", "N 4.767 6.337 1.838"]}, "run_times": ["r²SCAN+rVV10 relaxation of the unit cell, with starts or steps proposed by the learned potential PET-MAD, and its Berry phases (4 atoms): 26 s on 8 vCPUs (AMD EPYC).", "r²SCAN+rVV10 relaxations and elastic bands of a clean wall in the DFT code, with starts or steps proposed by the learned potential PET-MAD (36 atoms): 259 s on 8 vCPUs (AMD EPYC).", "r²SCAN+rVV10 single points, with a search for lower electronic states (36 atoms): 39 s on 8 vCPUs (AMD EPYC).", "r²SCAN+rVV10 relaxations of the alloy's two single domains, in the DFT code, with starts or steps proposed by the learned potential PET-MAD (216 atoms): 333 s on 16 vCPUs (AMD EPYC).", "r²SCAN+rVV10 relaxations of the alloy with the wall at one place, in the DFT code, with starts or steps proposed by the learned potential PET-MAD, 5 runs (216 atoms): 174 to 248 s each on 16 vCPUs (AMD EPYC).", "r²SCAN+rVV10 elastic bands of one step of the wall, in the DFT code, with starts or steps proposed by the learned potential PET-MAD, 3 runs (216 atoms): 1,696 to 2,672 s each on 16 vCPUs (AMD EPYC).", "r²SCAN+rVV10 single points, with a search for lower electronic states (216 atoms): 516 s on 16 vCPUs (AMD EPYC).", "r²SCAN relaxation of the unit cell, with starts or steps proposed by the learned potential PET-MAD, and its Berry phases (4 atoms): 22 s on 8 vCPUs (AMD EPYC).", "r²SCAN single points, with a search for lower electronic states (216 atoms): 407 s on 16 vCPUs (AMD EPYC).", "PBEsol relaxation of the unit cell, with starts or steps proposed by the learned potential PET-MAD, and its Berry phases (4 atoms): 20 s on 8 vCPUs (AMD EPYC).", "PBEsol single points, with a search for lower electronic states (216 atoms): 322 s on 16 vCPUs (AMD EPYC).", "LDA relaxation of the unit cell, with starts or steps proposed by the learned potential PET-MAD, and its Berry phases (4 atoms): 17 s on 8 vCPUs (AMD EPYC).", "LDA single points, with a search for lower electronic states (216 atoms): 285 s on 16 vCPUs (AMD EPYC).", "HSE06 relaxation of the unit cell, with starts or steps proposed by the learned potential PET-MAD (4 atoms): 19 s on 8 vCPUs (AMD EPYC).", "HSE06 single points, with a search for lower electronic states (216 atoms): 131 s on one H200."]}